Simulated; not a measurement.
{"formula": "Fe5Pt6Zn", "space_group": "C2/m", "property": "magnetic ground state among collinear orders", "method": {"name": "r²SCAN", "program": "dft", "known_error": "On metals of V to Ni other than oxides and halides in our tests, it told rightly whether a magnet has a net moment or is an antiferromagnet in 82 of 96, made strong magnets' net moments 14% too large on average, and gave moments to 13 of 22 that have no magnetic order. Its competing phases and elements may have used any of our builds. Put on one zero, their energies agreed within 0.13 meV per atom in nine of ten, but about one magnetic run in fifty ended in another state."}, "notes": ["The moments are spins alone, and a site's is that within a sphere whose radius is about 0.4 of its atom's shortest bond.", "A label such as Fe1 counts that element's sites, in the structure's order.", "The values with spin–orbit coupling rest on a further run, with no atom moved and the spins started along c. All the others leave it out.", "Moments that are too large can reverse the polarisation's sign, as they do in iron.", "r²SCAN puts the magnetic metals Cr, Fe and Co too low in energy beside many of their compounds, so one that has been made can seem unstable, most of all where that element is among its competing phases.", "In our tests r²SCAN made most magnetic metals' net moments too large, a few by over half. A weak moment can be several times too large, and even a large one may not be real."], "caution": "Some of these results are doubtful; see the notes after them.", "values": {"magnetic_order": "ferromagnetic", "kind_of_order_is_decided_in_this_method": true, "net_moment_μB_per_formula_unit": 18.18, "magnetisation_T": 1.26, "site_moments_μB": {"Fe1": 3.4, "Fe2": 3.26, "Fe3": 3.29, "Pt1": 0.34, "Pt2": 0.39}, "spin_polarisation_at_fermi_level_percent": -39, "with_spin_orbit": {"sizes_of_spin_moments_μB": {"Fe": {"from": 3.25, "to": 3.39}, "Pt": 0.37}, "net_spin_moment_μB_per_formula_unit": 18.12}, "without_it_on_the_same_k_points": {"sizes_of_spin_moments_μB": {"Fe": {"from": 3.26, "to": 3.4}, "Pt": 0.38}, "net_spin_moment_μB_per_formula_unit": 18.21}, "list_of_orders": [{"order": "parallel spins", "energy_meV_per_magnetic_atom": 0}, {"order": "spins opposed in none of the Fe2–Fe3 pairs at 2.54 Å, all at 2.78 Å, none of the Fe1–Fe2 pairs at 2.86 Å and none at 3.63 Å", "energy_meV_per_magnetic_atom": 34}, {"order": "spins opposed in none of the Fe2–Fe3 pairs at 2.54 Å, none at 2.78 Å, none of the Fe1–Fe2 pairs at 2.86 Å and half at 3.63 Å", "energy_meV_per_magnetic_atom": 35}, {"order": "spins opposed in all of the Fe2–Fe3 pairs at 2.54 Å, none at 2.78 Å, all of the Fe1–Fe2 pairs at 2.86 Å and none at 3.63 Å", "energy_meV_per_magnetic_atom": 88}]}, "structure": {"cell": {"a": 13.252, "b": 5.553, "c": 4.573, "beta": 93.72}, "sites": [["Fe", "2a", 0, 0, 0], ["Fe", "4i", 0.1718, 0, 0.652], ["Fe", "4i", 0.3261, 0, 0.3516], ["Pt", "4h", 0, 0.2485, 0.5], ["Pt", "8j", 0.1642, 0.2493, 0.152], ["Zn", "2b", 0, 0.5, 0]], "relaxed_in": "r²SCAN", "starting_structure": "a calculated one from the Alexandria database"}, "ground_state": {"method": "r²SCAN", "program": "dft", "energy_above_hull_meV_per_atom": 12}, "notes_on_the_results": {"notes": ["By their coarse meshes of k-points, the list's energies can be several meV off.", "The polarisation is averaged over about 0.1 eV, and is negative since it favours the minority spin.", "This is the lowest state found from 30 collinear starts. The list's distances and energies, per Fe, are from rougher runs with fewer k-points, on the structure relaxed from parallel spins. With the two compared states relaxed and with the full k-points, the best other state (spins opposed in all of the Fe2–Fe3 pairs at 2.54 Å, all at 2.78 Å, all of Fe1–Fe2 at 2.86 Å and all at 3.63 Å) lies 32 meV per Fe higher. The list leaves out further states, from +47 up.", "The best other state, which lay at +90 meV per Fe in the rougher runs, has relaxed into a structure that differs from the ground state's by a strain of up to 1.5% and shifts of up to 0.14 Å. A start with parallel spins that is relaxed from there reaches no clearly lower form."]}}